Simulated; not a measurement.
{"material": "monolayer MoS₂ on TiS₂", "family": "contacts to monolayer semiconductors", "design": {"channel": "MoS2", "contact": "TiS2", "face": null}, "system": "monolayer MoS₂ on TiS₂", "channel": "MoS₂", "contact": "TiS₂", "contact_structure": "1T", "contact_face": "(0001)", "method": "One unstrained sheet on a slab of the contact, relaxed in r²SCAN+rVV10 by our DFT code, with 0.1 eV of Gaussian smearing, from a structure that the learned potential PET-MAD had chosen and relaxed. The free sheet's HSE06 band edges, with spin–orbit shifts from r²SCAN in VASP, are placed by the electrostatic potential at the sheet's innermost atoms. The values are the cells' weighted mean.", "check_against_measurements": {"summary": "Against published spectra of 18 monolayers on clean conductors (such as those of Bruix et al.), hole barriers were 0.20 eV off (root mean square, and 0.64 at worst), and the change from one channel to another 0.13 eV off, while three monolayer transistors' electron barriers (Xing et al. and Liu et al.) were 0.16 to 0.63 eV under the calculated ones. The change from one contact to another is much less sure: in those spectra it was 0.23 eV off, no better than predicting no change (0.20), and in devices, mostly of thicker flakes that were calculated as one sheet, it was 0.34 eV off against 0.42, a gain that rests on one laboratory's series, with only 5 of 14 large calculated changes measured at half their size or more. One more measured contact gave no result, as its relaxation didn't settle. A later comparison, with one spectrum each of MoSSe, WSSe, PtTe₂, phosphorene, arsenene and PbI₂ (such as that of Sakano et al.), was worse: their hole barriers were 0.38 eV off (0.73 for phosphorene), and a change of channel 0.41 eV, against 0.73 for predicting none. Beyond those, only the dichalcogenides of Mo and W, PtSe₂, InSe and GaSe were compared. The other properties, the metallic compounds and most of the other contacts weren't.", "properties": {"electron barrier": {"bar": "missed, with an error of 0.23 eV in a change of contact in spectra, against 0.20 for predicting no change, though it met the bar in devices and, over all the spectra, for a change of channel", "least_change_taken_as_resolved": "0.45 eV"}, "hole barrier": {"bar": "missed, with an error of 0.23 eV in a change of contact in spectra, against 0.20 for predicting no change, though it met the bar in devices and, over all the spectra, for a change of channel", "least_change_taken_as_resolved": "0.45 eV"}}, "failed": {"a barrier's change between two contacts, against spectra": "an error in a change of 0.23 eV, against a bar of 0.40 and 0.20 for predicting no change, though it beat that against devices"}}, "limits": "This is an ideal, clean and static contact to an undoped sheet, unlike a metal that is evaporated straight onto one. The free sheet's edges are moved rigidly, which leaves out the contact's screening of the gap and the mixing of their states. Barriers read from transistors can be far lower. Only pure Fe, Co and Ni have spin, and no charge density wave is looked for. The sheet can shift one thin slab's work function by up to about 0.3 eV.", "definitions": "The electron barrier is the sheet's conduction edge less the Fermi level, and the hole barrier the Fermi level less its valence edge. The spacing is between the two facing planes of atoms. The work of separation parts the two without letting either relax.", "free_sheet": {"structure": "2H", "lattice_A": [3.172, 3.172], "ionisation_energy_eV": 6.305, "electron_affinity_eV": 4.228}, "values": {"electron_barrier_eV": 1.59, "hole_barrier_eV": 0.487, "work_function_of_slab_underside_eV": 5.981, "vacuum_level_change_on_adding_sheet_eV": -0.158, "rigid_work_of_separation_J_per_m2": 0.282, "spacing_between_outer_planes_A": 3.299}, "cells": [{"contact_thickness": "2 layers", "contact_strains": [0.0136, 0.0136], "area_A2": 165.59, "weight": 0.7, "values": {"electron_barrier_eV": 1.619, "hole_barrier_eV": 0.459, "work_function_of_slab_underside_eV": 6.014, "vacuum_level_change_on_adding_sheet_eV": -0.163, "rigid_work_of_separation_J_per_m2": 0.277, "spacing_between_outer_planes_A": 3.3}, "largest_force_eV_per_A": 0.006, "structure_from_learned_potential": {"cell_A": [[-1.586, -13.736, 0.0], [11.103, -8.242, 0.0], [0.0, 0.0, 29.021]], "symbols": ["Mo", "S", "S", "Mo", "S", "S", "Mo", "S", "S", "Mo", "S", "S", "Mo", "S", "S", "Mo", "S", "S", "Mo", "S", "S", "Mo", "S", "S", "Mo", "S", "S", "Mo", "S", "S", "Mo", "S", "S", "Mo", "S", "S", "Mo", "S", "S", "Mo", "S", "S", "Mo", "S", "S", "Mo", "S", "S", "Mo", "S", "S", "Mo", "S", "S", "Mo", "S", "S", "S", "S", "S", "S", "S", "S", "S", "S", "S", "S", "S", "S", "S", "S", "S", "S", "Ti", "Ti", "Ti", "Ti", "Ti", "Ti", "Ti", "Ti", "Ti", "Ti", "Ti", "Ti", "Ti", "Ti", "Ti", "Ti", "S", "S", "S", "S", "S", "S", "S", "S", "S", "S", "S", "S", "S", "S", "S", "S", "S", "S", "S", "S", "S", "S", "S", "S", "S", "S", "S", "S", "S", "S", "S", "S", "Ti", "Ti", "Ti", "Ti", "Ti", "Ti", "Ti", "Ti", "Ti", "Ti", "Ti", "Ti", "Ti", "Ti", "Ti", "Ti", "S", "S", "S", "S", "S", "S", "S", "S", "S", "S", "S", "S", "S", "S", "S", "S"], "positions_A": [[12.69, -31.649, 20.462], [12.692, -29.819, 22.019], [12.696, -29.816, 18.903], [11.106, -28.905, 20.46], [11.103, -27.073, 22.02], [11.098, -27.067, 18.908], [9.518, -26.154, 20.463], [9.52, -24.322, 22.019], [9.525, -24.318, 18.906], [17.45, -34.403, 20.462], [17.452, -32.569, 22.02], [17.452, -32.576, 18.907], [15.868, -31.652, 20.464], [15.866, -29.819, 22.02], [15.873, -29.82, 18.906], [14.28, -28.906, 20.462], [14.278, -27.074, 22.021], [14.276, -27.078, 18.906], [12.692, -26.161, 20.465], [12.694, -24.325, 22.02], [12.7, -24.329, 18.915], [11.108, -23.408, 20.463], [11.107, -21.577, 22.019], [11.11, -21.578, 18.902], [9.519, -20.666, 20.462], [9.519, -18.832, 22.021], [9.515, -18.834, 18.915], [19.037, -31.652, 20.46], [19.036, -29.82, 22.019], [19.034, -29.819, 18.903], [17.452, -28.903, 20.462], [17.449, -27.071, 22.021], [17.448, -27.064, 18.907], [15.863, -26.157, 20.462], [15.865, -24.325, 22.019], [15.868, -24.327, 18.903], [14.282, -23.41, 20.462], [14.278, -21.577, 22.019], [14.278, -21.576, 18.901], [12.692, -20.662, 20.459], [12.692, -18.831, 22.019], [12.692, -18.831, 18.902], [11.107, -17.918, 20.462], [11.108, -16.084, 22.019], [11.11, -16.089, 18.905], [9.524, -15.167, 20.463], [9.52, -13.335, 22.021], [9.521, -13.335, 18.903], [19.036, -26.155, 20.466], [19.038, -24.322, 22.021], [19.047, -24.32, 18.91], [17.451, -23.41, 20.46], [17.448, -21.578, 22.019], [17.446, -21.578, 18.905], [15.863, -20.663, 20.462], [15.863, -18.829, 22.02], [15.866, -18.824, 18.915], [7.132, -16.484, 15.583], [4.368, -14.418, 15.595], [1.588, -12.355, 15.597], [-1.183, -10.291, 15.576], [7.541, -13.041, 15.596], [4.763, -10.985, 15.576], [1.986, -8.921, 15.593], [-0.793, -6.86, 15.595], [7.932, -9.598, 15.584], [5.152, -7.549, 15.588], [2.393, -5.491, 15.584], [-0.394, -3.432, 15.594], [8.335, -6.18, 15.586], [5.557, -4.109, 15.589], [2.773, -2.052, 15.578], [0.0, 0.007, 15.592], [8.343, -14.884, 14.196], [5.568, -12.826, 14.197], [2.788, -10.764, 14.193], [0.019, -8.7, 14.196], [8.74, -11.449, 14.201], [5.963, -9.389, 14.184], [3.189, -7.328, 14.186], [0.413, -5.27, 14.199], [9.135, -8.015, 14.184], [6.36, -5.956, 14.201], [3.585, -3.893, 14.186], [0.804, -1.832, 14.195], [7.946, -18.317, 14.186], [5.17, -16.26, 14.185], [2.396, -14.193, 14.2], [-0.38, -12.139, 14.192], [6.349, -14.644, 12.805], [3.57, -12.588, 12.808], [0.797, -10.525, 12.805], [9.124, -16.703, 12.806], [6.747, -11.215, 12.806], [3.966, -9.153, 12.802], [1.19, -7.089, 12.805], [9.52, -13.272, 12.81], [7.138, -7.774, 12.801], [4.368, -5.717, 12.802], [1.585, -3.658, 12.807], [9.916, -9.842, 12.804], [5.948, -18.083, 12.802], [3.174, -16.016, 12.803], [0.4, -13.958, 12.806], [8.729, -20.141, 12.801], [7.138, -16.484, 9.782], [4.362, -14.423, 9.782], [1.586, -12.363, 9.782], [-1.19, -10.302, 9.782], [7.534, -13.05, 9.782], [4.758, -10.989, 9.782], [1.983, -8.929, 9.782], [-0.793, -6.868, 9.782], [7.931, -9.616, 9.782], [5.155, -7.555, 9.782], [2.379, -5.495, 9.782], [-0.396, -3.434, 9.782], [8.327, -6.181, 9.782], [5.552, -4.121, 9.782], [2.776, -2.06, 9.782], [0.0, 0.0, 9.782], [8.327, -14.881, 8.392], [5.552, -12.821, 8.392], [2.776, -10.76, 8.392], [0.0, -8.7, 8.392], [8.724, -11.447, 8.392], [5.948, -9.387, 8.392], [3.172, -7.326, 8.392], [0.396, -5.266, 8.392], [9.12, -8.013, 8.392], [6.345, -5.952, 8.392], [3.569, -3.892, 8.392], [0.793, -1.832, 8.392], [7.931, -18.315, 8.392], [5.155, -16.255, 8.392], [2.379, -14.194, 8.392], [-0.396, -12.134, 8.392], [6.345, -14.652, 7.0], [3.569, -12.592, 7.0], [0.793, -10.531, 7.0], [9.12, -16.713, 7.0], [6.741, -11.218, 7.0], [3.965, -9.158, 7.0], [1.19, -7.097, 7.0], [9.517, -13.279, 7.0], [7.138, -7.784, 7.0], [4.362, -5.724, 7.0], [1.586, -3.663, 7.0], [9.913, -9.844, 7.0], [5.948, -18.086, 7.0], [3.172, -16.026, 7.0], [0.396, -13.965, 7.0], [8.724, -20.147, 7.0]]}, "structure_after_dft": {"cell_A": [[-1.586, -13.736, 0.0], [11.103, -8.242, 0.0], [0.0, 0.0, 29.021]], "symbols": ["Mo", "S", "S", "Mo", "S", "S", "Mo", "S", "S", "Mo", "S", "S", "Mo", "S", "S", "Mo", "S", "S", "Mo", "S", "S", "Mo", "S", "S", "Mo", "S", "S", "Mo", "S", "S", "Mo", "S", "S", "Mo", "S", "S", "Mo", "S", "S", "Mo", "S", "S", "Mo", "S", "S", "Mo", "S", "S", "Mo", "S", "S", "Mo", "S", "S", "Mo", "S", "S", "S", "S", "S", "S", "S", "S", "S", "S", "S", "S", "S", "S", "S", "S", "S", "S", "Ti", "Ti", "Ti", "Ti", "Ti", "Ti", "Ti", "Ti", "Ti", "Ti", "Ti", "Ti", "Ti", "Ti", "Ti", "Ti", "S", "S", "S", "S", "S", "S", "S", "S", "S", "S", "S", "S", "S", "S", "S", "S", "S", "S", "S", "S", "S", "S", "S", "S", "S", "S", "S", "S", "S", "S", "S", "S", "Ti", "Ti", "Ti", "Ti", "Ti", "Ti", "Ti", "Ti", "Ti", "Ti", "Ti", "Ti", "Ti", "Ti", "Ti", "Ti", "S", "S", "S", "S", "S", "S", "S", "S", "S", "S", "S", "S", "S", "S", "S", "S"], "positions_A": [[12.69, -31.649, 20.419], [12.693, -29.819, 21.974], [12.695, -29.818, 18.86], [11.107, -28.904, 20.418], [11.103, -27.073, 21.976], [11.1, -27.068, 18.868], [9.517, -26.153, 20.42], [9.52, -24.322, 21.975], [9.523, -24.32, 18.864], [17.449, -34.403, 20.419], [17.453, -32.571, 21.976], [17.45, -32.576, 18.866], [15.868, -31.652, 20.422], [15.868, -29.819, 21.975], [15.872, -29.822, 18.863], [14.281, -28.907, 20.418], [14.278, -27.076, 21.975], [14.274, -27.079, 18.863], [12.691, -26.16, 20.422], [12.696, -24.326, 21.977], [12.698, -24.33, 18.874], [11.109, -23.409, 20.421], [11.108, -21.578, 21.975], [11.109, -21.58, 18.86], [9.52, -20.666, 20.419], [9.519, -18.834, 21.977], [9.515, -18.835, 18.874], [19.036, -31.651, 20.418], [19.036, -29.821, 21.974], [19.034, -29.82, 18.86], [17.452, -28.901, 20.418], [17.448, -27.07, 21.976], [17.448, -27.065, 18.864], [15.861, -26.157, 20.418], [15.866, -24.326, 21.974], [15.866, -24.328, 18.86], [14.282, -23.409, 20.419], [14.278, -21.577, 21.975], [14.278, -21.575, 18.86], [12.693, -20.662, 20.418], [12.692, -18.832, 21.975], [12.69, -18.832, 18.86], [11.106, -17.918, 20.42], [11.109, -16.085, 21.975], [11.11, -16.088, 18.863], [9.525, -15.167, 20.419], [9.52, -13.336, 21.975], [9.52, -13.336, 18.858], [19.036, -26.155, 20.423], [19.04, -24.323, 21.976], [19.045, -24.323, 18.868], [17.452, -23.411, 20.418], [17.449, -21.58, 21.975], [17.445, -21.58, 18.864], [15.863, -20.661, 20.421], [15.864, -18.829, 21.977], [15.865, -18.826, 18.875], [7.132, -16.485, 15.56], [4.369, -14.422, 15.567], [1.59, -12.362, 15.576], [-1.179, -10.295, 15.554], [7.543, -13.047, 15.569], [4.763, -10.994, 15.552], [1.985, -8.925, 15.567], [-0.791, -6.863, 15.568], [7.937, -9.604, 15.561], [5.151, -7.552, 15.569], [2.391, -5.499, 15.56], [-0.395, -3.437, 15.567], [8.335, -6.189, 15.568], [5.561, -4.113, 15.569], [2.774, -2.054, 15.554], [0.002, -0.0, 15.567], [8.334, -14.878, 14.184], [5.555, -12.822, 14.174], [2.773, -10.754, 14.182], [0.006, -8.698, 14.171], [8.726, -11.447, 14.18], [5.956, -9.386, 14.188], [3.18, -7.326, 14.161], [0.398, -5.262, 14.181], [9.124, -8.007, 14.159], [6.348, -5.951, 14.19], [3.57, -3.892, 14.188], [0.796, -1.829, 14.174], [7.934, -18.31, 14.188], [5.156, -16.255, 14.159], [2.39, -14.188, 14.18], [-0.392, -12.14, 14.184], [6.352, -14.648, 12.788], [3.569, -12.592, 12.79], [0.8, -10.532, 12.79], [9.122, -16.71, 12.792], [6.747, -11.215, 12.792], [3.97, -9.158, 12.79], [1.191, -7.094, 12.787], [9.521, -13.278, 12.791], [7.137, -7.78, 12.79], [4.371, -5.72, 12.791], [1.59, -3.663, 12.793], [9.918, -9.846, 12.788], [5.952, -18.09, 12.791], [3.174, -16.025, 12.79], [0.4, -13.959, 12.79], [8.73, -20.143, 12.79], [7.138, -16.484, 9.847], [4.362, -14.423, 9.847], [1.586, -12.363, 9.847], [-1.19, -10.302, 9.847], [7.534, -13.05, 9.847], [4.758, -10.989, 9.847], [1.983, -8.929, 9.847], [-0.793, -6.868, 9.847], [7.931, -9.616, 9.847], [5.155, -7.555, 9.847], [2.379, -5.495, 9.847], [-0.396, -3.434, 9.847], [8.327, -6.181, 9.847], [5.552, -4.121, 9.847], [2.776, -2.06, 9.847], [0.0, 0.0, 9.847], [8.327, -14.881, 8.461], [5.552, -12.821, 8.461], [2.776, -10.76, 8.461], [0.0, -8.7, 8.461], [8.724, -11.447, 8.461], [5.948, -9.387, 8.461], [3.172, -7.326, 8.461], [0.396, -5.266, 8.461], [9.12, -8.013, 8.461], [6.345, -5.952, 8.461], [3.569, -3.892, 8.461], [0.793, -1.832, 8.461], [7.931, -18.315, 8.461], [5.155, -16.255, 8.461], [2.379, -14.194, 8.461], [-0.396, -12.134, 8.461], [6.345, -14.652, 7.072], [3.569, -12.592, 7.072], [0.793, -10.531, 7.072], [9.12, -16.713, 7.072], [6.741, -11.218, 7.072], [3.965, -9.158, 7.072], [1.19, -7.097, 7.072], [9.517, -13.279, 7.072], [7.138, -7.784, 7.072], [4.362, -5.724, 7.072], [1.586, -3.663, 7.072], [9.913, -9.844, 7.072], [5.948, -18.086, 7.072], [3.172, -16.026, 7.072], [0.396, -13.965, 7.072], [8.724, -20.147, 7.072]]}}, {"contact_thickness": "2 layers", "contact_strains": [-0.0318, -0.0318], "area_A2": 113.3, "weight": 0.3, "values": {"electron_barrier_eV": 1.524, "hole_barrier_eV": 0.554, "work_function_of_slab_underside_eV": 5.903, "vacuum_level_change_on_adding_sheet_eV": -0.147, "rigid_work_of_separation_J_per_m2": 0.293, "spacing_between_outer_planes_A": 3.297}, "largest_force_eV_per_A": 0.004, "structure_from_learned_potential": {"cell_A": [[-3.172, 10.989, 0.0], [-7.931, -8.242, 0.0], [0.0, 0.0, 29.601]], "symbols": ["Mo", "S", "S", "Mo", "S", "S", "Mo", "S", "S", "Mo", "S", "S", "Mo", "S", "S", "Mo", "S", "S", "Mo", "S", "S", "Mo", "S", "S", "Mo", "S", "S", "Mo", "S", "S", "Mo", "S", "S", "Mo", "S", "S", "Mo", "S", "S", "S", "S", "S", "S", "S", "S", "S", "S", "S", "S", "S", "S", "Ti", "Ti", "Ti", "Ti", "Ti", "Ti", "Ti", "Ti", "Ti", "Ti", "Ti", "Ti", "S", "S", "S", "S", "S", "S", "S", "S", "S", "S", "S", "S", "S", "S", "S", "S", "S", "S", "S", "S", "S", "S", "S", "S", "Ti", "Ti", "Ti", "Ti", "Ti", "Ti", "Ti", "Ti", "Ti", "Ti", "Ti", "Ti", "S", "S", "S", "S", "S", "S", "S", "S", "S", "S", "S", "S"], "positions_A": [[-10.048, 1.071, 21.045], [-10.051, 2.905, 22.598], [-10.042, 2.901, 19.485], [-11.636, 3.816, 21.037], [-11.64, 5.647, 22.596], [-11.641, 5.649, 19.482], [-13.228, 6.562, 21.039], [-13.228, 8.394, 22.6], [-13.231, 8.399, 19.492], [-8.462, 3.816, 21.04], [-8.466, 5.648, 22.597], [-8.465, 5.648, 19.48], [-10.054, 6.56, 21.04], [-10.051, 8.392, 22.598], [-10.057, 8.389, 19.486], [-11.64, 9.307, 21.045], [-11.636, 11.142, 22.601], [-11.634, 11.138, 19.494], [-6.881, 6.565, 21.039], [-6.88, 8.397, 22.596], [-6.878, 8.398, 19.482], [-8.467, 9.308, 21.038], [-8.463, 11.141, 22.595], [-8.464, 11.136, 19.482], [-10.048, 12.055, 21.041], [-10.05, 13.89, 22.596], [-10.047, 13.888, 19.483], [-3.71, 6.567, 21.044], [-3.709, 8.4, 22.6], [-3.702, 8.403, 19.49], [-5.294, 9.314, 21.039], [-5.294, 11.146, 22.594], [-5.289, 11.146, 19.481], [-6.879, 12.057, 21.035], [-6.882, 13.889, 22.594], [-6.883, 13.892, 19.48], [-8.466, 14.807, 21.038], [-8.469, 16.638, 22.597], [-8.467, 16.645, 19.484], [-0.007, 0.005, 16.076], [-1.579, 5.509, 16.064], [-2.376, 2.301, 16.081], [-3.175, -0.905, 16.082], [-3.964, -4.11, 16.086], [-3.964, 7.788, 16.067], [-4.752, 4.588, 16.08], [-5.555, 1.391, 16.079], [-6.346, -1.81, 16.074], [-7.136, -5.022, 16.084], [-7.936, 3.674, 16.083], [-8.73, 0.472, 16.061], [-1.85, 0.469, 14.625], [-3.435, 5.961, 14.613], [-4.227, 2.758, 14.626], [-5.02, -0.445, 14.624], [-5.812, -3.651, 14.629], [-2.643, -2.737, 14.624], [-6.608, 5.047, 14.631], [-7.401, 1.846, 14.619], [-8.191, -1.361, 14.608], [-1.054, 3.674, 14.622], [-6.609, -6.855, 14.628], [-2.644, 9.17, 14.61], [-1.329, -1.361, 13.166], [-2.908, 4.128, 13.166], [-3.702, 0.928, 13.17], [-4.495, -2.278, 13.172], [-5.287, -5.482, 13.176], [-5.293, 6.419, 13.169], [-6.081, 3.22, 13.171], [-6.87, 0.016, 13.163], [-7.662, -3.197, 13.166], [-0.528, 1.842, 13.171], [-9.254, 2.307, 13.165], [-2.117, 7.337, 13.157], [0.0, 0.0, 9.911], [-1.586, 5.495, 9.911], [-2.379, 2.289, 9.911], [-3.172, -0.916, 9.911], [-3.965, -4.121, 9.911], [-3.965, 7.784, 9.911], [-4.758, 4.579, 9.911], [-5.552, 1.374, 9.911], [-6.345, -1.832, 9.911], [-7.138, -5.037, 9.911], [-7.931, 3.663, 9.911], [-8.724, 0.458, 9.911], [-1.85, 0.458, 8.458], [-3.437, 5.952, 8.458], [-4.23, 2.747, 8.458], [-5.023, -0.458, 8.458], [-5.816, -3.663, 8.458], [-2.644, -2.747, 8.458], [-6.609, 5.037, 8.458], [-7.402, 1.832, 8.458], [-8.195, -1.374, 8.458], [-1.057, 3.663, 8.458], [-6.609, -6.868, 8.458], [-2.644, 9.158, 8.458], [-1.322, -1.374, 7.0], [-2.908, 4.121, 7.0], [-3.701, 0.916, 7.0], [-4.494, -2.289, 7.0], [-5.287, -5.495, 7.0], [-5.287, 6.41, 7.0], [-6.08, 3.205, 7.0], [-6.873, 0.0, 7.0], [-7.666, -3.205, 7.0], [-0.529, 1.832, 7.0], [-9.252, 2.289, 7.0], [-2.115, 7.326, 7.0]]}, "structure_after_dft": {"cell_A": [[-3.172, 10.989, 0.0], [-7.931, -8.242, 0.0], [0.0, 0.0, 29.601]], "symbols": ["Mo", "S", "S", "Mo", "S", "S", "Mo", "S", "S", "Mo", "S", "S", "Mo", "S", "S", "Mo", "S", "S", "Mo", "S", "S", "Mo", "S", "S", "Mo", "S", "S", "Mo", "S", "S", "Mo", "S", "S", "Mo", "S", "S", "Mo", "S", "S", "S", "S", "S", "S", "S", "S", "S", "S", "S", "S", "S", "S", "Ti", "Ti", "Ti", "Ti", "Ti", "Ti", "Ti", "Ti", "Ti", "Ti", "Ti", "Ti", "S", "S", "S", "S", "S", "S", "S", "S", "S", "S", "S", "S", "S", "S", "S", "S", "S", "S", "S", "S", "S", "S", "S", "S", "Ti", "Ti", "Ti", "Ti", "Ti", "Ti", "Ti", "Ti", "Ti", "Ti", "Ti", "Ti", "S", "S", "S", "S", "S", "S", "S", "S", "S", "S", "S", "S"], "positions_A": [[-10.046, 1.072, 20.872], [-10.046, 2.907, 22.42], [-10.04, 2.899, 19.309], [-11.634, 3.817, 20.859], [-11.639, 5.646, 22.416], [-11.641, 5.648, 19.303], [-13.226, 6.564, 20.863], [-13.228, 8.393, 22.426], [-13.23, 8.402, 19.321], [-8.459, 3.818, 20.861], [-8.464, 5.648, 22.415], [-8.465, 5.647, 19.3], [-10.053, 6.56, 20.861], [-10.049, 8.389, 22.422], [-10.06, 8.389, 19.312], [-11.638, 9.308, 20.874], [-11.631, 11.144, 22.428], [-11.634, 11.137, 19.324], [-6.881, 6.568, 20.859], [-6.879, 8.398, 22.416], [-6.88, 8.399, 19.302], [-8.467, 9.309, 20.861], [-8.459, 11.141, 22.416], [-8.466, 11.136, 19.304], [-10.045, 12.058, 20.866], [-10.046, 13.892, 22.417], [-10.044, 13.887, 19.305], [-3.709, 6.57, 20.871], [-3.709, 8.403, 22.425], [-3.7, 8.404, 19.319], [-5.293, 9.316, 20.861], [-5.292, 11.148, 22.414], [-5.288, 11.145, 19.3], [-6.878, 12.059, 20.855], [-6.881, 13.889, 22.414], [-6.881, 13.895, 19.301], [-8.464, 14.81, 20.859], [-8.47, 16.64, 22.419], [-8.465, 16.649, 19.306], [-0.01, 0.0, 16.01], [-1.578, 5.501, 15.997], [-2.375, 2.293, 16.013], [-3.175, -0.91, 16.014], [-3.963, -4.116, 16.026], [-3.965, 7.781, 16.001], [-4.75, 4.578, 16.015], [-5.553, 1.385, 16.011], [-6.342, -1.814, 16.009], [-7.136, -5.028, 16.021], [-7.937, 3.668, 16.022], [-8.73, 0.467, 15.994], [-1.853, 0.462, 14.556], [-3.434, 5.955, 14.554], [-4.228, 2.753, 14.557], [-5.022, -0.449, 14.556], [-5.815, -3.656, 14.571], [-2.646, -2.744, 14.563], [-6.609, 5.042, 14.574], [-7.403, 1.841, 14.559], [-8.193, -1.366, 14.549], [-1.054, 3.666, 14.558], [-6.61, -6.863, 14.569], [-2.648, 9.163, 14.55], [-1.328, -1.37, 13.106], [-2.905, 4.122, 13.106], [-3.701, 0.922, 13.106], [-4.494, -2.286, 13.113], [-5.286, -5.488, 13.121], [-5.293, 6.411, 13.113], [-6.082, 3.216, 13.113], [-6.871, 0.012, 13.104], [-7.658, -3.202, 13.109], [-0.526, 1.836, 13.11], [-9.255, 2.302, 13.109], [-2.116, 7.33, 13.1], [0.0, 0.0, 10.162], [-1.586, 5.495, 10.162], [-2.379, 2.289, 10.162], [-3.172, -0.916, 10.162], [-3.965, -4.121, 10.162], [-3.965, 7.784, 10.162], [-4.758, 4.579, 10.162], [-5.552, 1.374, 10.162], [-6.345, -1.832, 10.162], [-7.138, -5.037, 10.162], [-7.931, 3.663, 10.162], [-8.724, 0.458, 10.162], [-1.85, 0.458, 8.714], [-3.437, 5.952, 8.714], [-4.23, 2.747, 8.714], [-5.023, -0.458, 8.714], [-5.816, -3.663, 8.714], [-2.644, -2.747, 8.714], [-6.609, 5.037, 8.714], [-7.402, 1.832, 8.714], [-8.195, -1.374, 8.714], [-1.057, 3.663, 8.714], [-6.609, -6.868, 8.714], [-2.644, 9.158, 8.714], [-1.322, -1.374, 7.26], [-2.908, 4.121, 7.26], [-3.701, 0.916, 7.26], [-4.494, -2.289, 7.26], [-5.287, -5.495, 7.26], [-5.287, 6.41, 7.26], [-6.08, 3.205, 7.26], [-6.873, 0.0, 7.26], [-7.666, -3.205, 7.26], [-0.529, 1.832, 7.26], [-9.252, 2.289, 7.26], [-2.115, 7.326, 7.26]]}}], "run_times": ["starting structure from the learned potential PET-MAD, 2 runs (111 to 153 atoms): 33 to 39 s each on 16 vCPUs (AMD EPYC).", "r²SCAN+rVV10 relaxation in our DFT code, 2 runs (111 to 153 atoms): 532 to 677 s each on 60 vCPUs (AMD EPYC).", "r²SCAN+rVV10 single point in our DFT code, 2 runs (111 to 153 atoms): 179 to 342 s each on 60 vCPUs (AMD EPYC).", "r²SCAN+rVV10 single points on the whole and its two parts in our DFT code, 2 runs (111 to 153 atoms): 110 to 205 s each on 60 vCPUs (AMD EPYC)."]}